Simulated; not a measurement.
{"formula": "Bi2TiO5", "space_group": "Pnma", "property": "band gap under pressure", "method": {"name": "r²SCAN, from cells of slightly less and more volume with the shape and atoms relaxed, at 0 K", "program": "dft", "known_error": "In our tests of r²SCAN on nine mostly stiff crystals without moments, the gap's dE/d ln V was on average 1.0 eV from the measured one and its dE/dP 7 meV per GPa, though a soft crystal's error per GPa can be many times that."}, "notes": ["The slopes leave out spin–orbit coupling, which can change them.", "The remaining notes are on the crystal's structure and ground state.", "With spin–orbit coupling a gap in r²SCAN is usually too narrow, so it needn't be nearer the real one than the gap without."], "caution": "Some of these results are doubtful; see the notes after them.", "values": {"gap_slope_with_pressure_meV_per_GPa": -85.4, "gap_slope_with_log_volume_eV": 4.19, "least_direct_gap_slope_with_log_volume_eV": 4.08, "hydrostatic_bulk_modulus_GPa": 49.1}, "structure": {"cell": {"a": 11.313, "b": 3.913, "c": 11.049}, "sites": [["Bi", "4c", 0.0807, 0.25, 0.2168], ["Bi", "4c", 0.1386, 0.25, 0.552], ["Ti", "4c", 0.2101, 0.25, 0.8639], ["O", "4c", 0.0107, 0.25, 0.3976], ["O", "4c", 0.0609, 0.25, 0.8159], ["O", "4c", 0.2546, 0.25, 0.0293], ["O", "4c", 0.2525, 0.25, 0.3725], ["O", "4c", 0.3134, 0.25, 0.7308]], "relaxed_in": "r²SCAN", "starting_structure": "a calculated one from the Alexandria database"}, "ground_state": {"method": "r²SCAN", "program": "dft", "energy_above_hull_meV_per_atom": 37, "band_gap_eV": 2.91, "band_gap_with_spin_orbit_eV": 2.61, "magnetic_order": "none"}, "notes_on_the_results": {"notes": ["With 2% less and more volume (steps of 0.02 in ln V), and the shape and atoms relaxed, the pressure changes by +1.08 and −0.88 GPa, which is a bulk modulus of 49.1 GPa. Each 1% of volume changes a by 0.18%, b by 0.13% and c by 0.69%.", "The r²SCAN gap changes by −94 meV when squeezed and by +74 meV when stretched, so dE/d ln V is 4.19 eV and dE/dP is −85.4 meV per GPa.", "The least direct gap changes by −83 meV when squeezed and by +80 meV when stretched, so its dE/d ln V is 4.08 eV and its dE/dP is −83.2 meV per GPa.", "Its elastic constants didn't settle whether the structure is mechanically stable, and these results are for it with its symmetry kept.", "The remaining notes are on the crystal's structure and ground state.", "Another structure of this formula, one from the Materials Project in space group Cmc2_1, lies 23 meV per atom below the crystal.", "The ground state's band edges weren't searched for again with spin–orbit coupling, so its gap with that may be too wide.", "Without spin–orbit coupling, a wide gap in r²SCAN of an oxide of Bi is typically within about 10% of the measured edge of absorption."]}, "run_times": {"this_property": ["r²SCAN relaxation in a fixed cell, 8 runs (32 atoms, 90 k-points): from 31 s (4 steps) to 95 s (7 steps) on 16 vCPUs, summing to 7.3 min.", "r²SCAN single point with band energies, 3 runs (32 atoms, 20 k-points, bands at 27 k-points): 14 to 17 s each on 16 vCPUs, summing to 46 s.", "Together these used 2.1 vCPU-hours."]}}